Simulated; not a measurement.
{"formula": "Ti7VN8", "space_group": "Fm-3m", "property": "phonon-limited electrical resistivity", "method": {"name": "An attempt at harmonic phonons and their coupling to the electrons by linear response in r²SCAN, without spin–orbit coupling, and then at the Boltzmann equation, whose result our own script scales to the converged plasma energy", "program": "dft", "known_error": "In our tests it gave 0.35 to 1.6 times the measured resistivities of 37 compounds, and typically 0.85 times."}, "notes": ["The resistivity is the ordered model's. Scattering by disorder is left out, and can far outweigh the phonons', so the disordered alloy's may be many times higher.", "The remaining notes are on the crystal's structure and ground state.", "r²SCAN can give a metal moments that are too large, or that the real one lacks, and can choose the wrong order."], "caution": "Some of these results are doubtful; see the notes after them.", "values": {"resistivity_300K_microohm_cm": null}, "structure": {"cell": {"a": 8.452}, "sites": [["Ti", "4a", 0, 0, 0], ["Ti", "24d", 0, 0.25, 0.25], ["V", "4b", 0.5, 0.5, 0.5], ["N", "8c", 0.25, 0.25, 0.25], ["N", "24e", 0.249, 0, 0]], "relaxed_in": "r²SCAN", "starting_structure": "an ordered model of a disordered alloy, made by putting other elements into a structure from the Materials Project or the Crystallography Open Database and relaxing it with the learned potential PET-OMat"}, "ground_state": {"method": "r²SCAN", "program": "dft", "energy_above_hull_meV_per_atom": 5, "magnetic_order": "ferrimagnetic"}, "notes_on_the_results": {"notes": ["No value is given. The ground state has moments, which a run in PBEsol didn't keep, and this calculation is of the crystal without them.", "The run's numbers follow all the same. They may be far off.", "The DFT code relaxed the crystal again in r²SCAN, where its volume is 0.7% smaller. Linear response gave its harmonic phonons and their coupling to the electrons, on a mesh that stands for a supercell 12 Å wide. The electrons' smearing of 0.4 eV, with which the phonons were calculated, can hide a weak charge-density wave.", "By the Boltzmann equation, phonons give a perfect crystal 46.0 μΩ cm at 300 K.", "Carriers, in r²SCAN: a plasma energy of 5.59 eV, 0.44 states per eV per atom at the Fermi level, and a root mean square speed of 0.51 × 10⁶ m/s.", "Scattering: λ = 1.16, and λ_tr = 1.44 with each collision counted by how much it turns the current. Half of λ_tr comes from phonons under 20.0 meV. The lifetime, by Drude's formula, is 3.40 fs.", "In μΩ cm, the resistivity is 1207 λ_tr over the square of the plasma energy in eV, times 0.90 for how fully 300 K excites the phonons, and times 0.92 for the rest: the current favours the states that scatter least, and the bands change within kT of the Fermi level. With only the temperature and the phonons' excitation changed, as in Ziman's formula, it rises by 0.396% per K at 300 K, and falls to 5.8 μΩ cm at 77 K, where that formula errs high. Half of the resistivity at 77 K comes from phonons under 15.8 meV.", "The mean free path, weighted by the current, is 1.97 nm. That is so short that a real crystal's resistivity would begin to saturate, below this value. A square wire 8 nm wide along an edge of the cubic cell would have 51.6 μΩ cm, if its walls scatter every electron diffusely. Wires in other directions may differ: in our two tests on cubic metals, they gave up to 7% more in NiAl, and about twice as much in ReO₃.", "By Drude's formula, the resistivity is scaled from the plasma energy on the Fermi surface's mesh to the converged one. The mean free path isn't scaled, and its change with the mesh isn't given. With an eighth of the points on the mesh for the Fermi surface, the resistivity comes out 21% higher, and the wire's differs by 13%. That is usually mostly the coarser mesh's own error, and no error bar. The density of states on the mesh for the Fermi surface is 6% above the converged one, so λ is probably about as much too high. The phonons' own mesh wasn't refined."]}, "run_times": {"this_property": ["r²SCAN single point, 2 runs (16 atoms): 6 s (4×4×4 k-mesh) and 10 s (9×9×9 k-mesh) on 4 vCPUs (AMD EPYC).", "r²SCAN relaxation (16 atoms, 7×7×7 k-mesh, 5 steps): 6 s on 16 vCPUs (AMD EPYC).", "r²SCAN DFPT electron–phonon coupling with its ground state, Boltzmann resistivity and Eliashberg equations (16 atoms, 6×6×6 k-mesh, 2×2×2 q-mesh, 14×14×14 fine k- and q-mesh): 46 min on 60 vCPUs (Intel Xeon).", "Together these used 46 vCPU-hours."]}}